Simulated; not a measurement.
{"formula": "Mg3Si6P8", "space_group": "P4_332", "property": "spin–orbit splittings at the band edges", "method": {"name": "r²SCAN with spin–orbit coupling", "program": "dft", "known_error": "In our tests on 11 semiconductors with no atom heavier than tellurium, r²SCAN's split-off energies were typically 5% under the measured ones (in Carrier and Wei, arXiv:cond-mat/0403409), while its gaps are usually too narrow, and its spin splittings have had only one test against measurement (Sakano et al., arXiv:1205.3005)."}, "notes": ["The bands, and so the gap, were made self-consistent with spin–orbit coupling, with no atom moved.", "Coordinates of k are in the reciprocal axes of the conventional cell.", "The remaining notes are on the crystal's structure and ground state.", "The gap in r²SCAN is typically 20 to 30% too narrow, by our tests."], "structure": {"cell": {"a": 11.287}, "sites": [["Mg", "4a", 0.125, 0.125, 0.125], ["Mg", "8c", 0.4888, 0.4888, 0.4888], ["Si", "24e", 0.049, 0.3198, 0.4205], ["P", "8c", 0.3537, 0.3537, 0.3537], ["P", "24e", 0.1117, 0.1374, 0.3757]], "relaxed_in": "r²SCAN", "starting_structure": "a calculated one from the Open Quantum Materials Database"}, "values": {"r²SCAN_gap_without_the_coupling_eV": 2.23, "r²SCAN_gap_with_the_coupling_eV": 2.23, "valence_top_at": "near k = (0.17, 0.17, 0.17)", "conduction_bottom_at": "near k = (0.08, 0, 0)", "valence_spin_splitting_meV": 5, "conduction_spin_splitting_meV": 2}, "ground_state": {"method": "r²SCAN", "program": "dft", "energy_above_hull_meV_per_atom": 8, "magnetic_order": "none"}, "notes_on_the_results": {"notes": ["Without the coupling, neither edge is a threefold level that lies clear of the other bands, so no split-off energy is given.", "Spins at the valence edge: the band's two branches lie 5.1 meV apart. The edge lies 0.161 Å⁻¹ from Γ, where time reversal makes them meet, and 90 meV higher than the band there. That is more than the splitting, so the edge has been moved by something else, and no linear coefficient describes it.", "Spins at the conduction edge: the band's two branches lie 1.6 meV apart. The edge lies 0.046 Å⁻¹ from Γ, where time reversal makes them meet, and 6.7 meV lower than the band there. That is more than the splitting, so the edge has been moved by something else, and no linear coefficient describes it."]}, "run_times": {"this_property": ["r²SCAN+SOC single point with band energies (68 atoms, 2×2×2 k-mesh, with a search for the band edges over many further k-points): 8.2 min on 16 vCPUs (AMD EPYC)."]}}